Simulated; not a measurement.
{"formula": "Ba2Ir12Si7", "space_group": "P-6", "property": "orbital make-up of the electronic states", "method": {"name": "r²SCAN, with Löwdin's projections of the states", "program": "our DFT code", "known_error": "In our tests on 61 crystals, our DFT code and VASP agreed within 0.05 eV on a centre and 1 point on a share nine times in ten, but another choice of orbitals often changes a share by 10 to 60% of itself, and typically moves a centre by 0.1 eV, or by 0.3 for an early metal's d and 0.7 for a metal's p."}, "notes": ["Our DFT code projects the states on free atoms' orbitals, made orthogonal by Löwdin's method, and our own script averages over energy, so counts and shares are approximate.", "A shell's centre is the mean energy of the middle 80% of its filled states, over all its element's atoms, and its marks are the means around their 10% and 90% points. Its count includes its share of the bonds, so a formally empty shell has one too.", "Energies are from the Fermi level, and states are counted down to −12 eV, or −17 for Ba 5p and Si 3p. A shell may have gaps between its marks, so its centre is a mean and needn't be a level. Weight in a distant band can pull a mark far out, and the centre too.", "Densities of states are of both spins, and are converged to about 5%, except beside narrow peaks and in dips. Those at the Fermi level are averaged over about 0.1 eV, so beside a steep edge they take in its tail.", "The rest of the states lies in shells that aren't named, such as most elements' outer s, or in no orbital, as between the atoms. Most metals' empty p shells aren't projected on, so their neighbours' counts and shares take in part of that weight.", "The empty d shell of Ba is projected on for the shares, and not for the counts.", "The d shell of Ba is wide enough to take in part of the neighbours' states, so its weight at the Fermi level can be too high.", "These states are calculated without spin–orbit coupling, which would split Ba 5p and Ir 5d."], "structure": {"cell": {"a": 9.861, "c": 3.912}, "sites": [["Ba", "1a", 0, 0, 0], ["Ba", "1d", "1/3", "2/3", 0.5], ["Ir", "3j", 0.1023, 0.3924, 0], ["Ir", "3j", 0.4004, 0.2154, 0], ["Ir", "3k", 0.0507, 0.7689, 0.5], ["Ir", "3k", 0.5364, 0.0974, 0.5], ["Si", "1e", "2/3", "1/3", 0], ["Si", "3j", 0.0652, 0.6243, 0], ["Si", "3k", 0.2727, 0.0407, 0.5]], "relaxed_in": "r²SCAN", "starting_structure": "a calculated one from the Alexandria database"}, "values": {"filled_shells": {"Ba 5p": {"electrons_per_atom": 5.9, "centre_eV": -12.37, "lower_mark_eV": -13.0, "upper_mark_eV": -8.1}, "Ir 5d": {"electrons_per_atom": 8.1, "centre_eV": -3.13, "lower_mark_eV": -6.0, "upper_mark_eV": -0.9}, "Si 3p": {"electrons_per_atom": 2.8, "centre_eV": -4.63, "lower_mark_eV": -7.7, "upper_mark_eV": -1.4}}, "states_at_the_fermi_level_per_eV_per_atom": 0.42, "mean_states_per_eV_per_atom_in_ranges_from_the_fermi_level": {"−1.5 to 0 eV": 0.77, "−0.3 to 0 eV": 0.47, "0 to 0.3 eV": 0.34, "0 to 1.5 eV": 0.39}, "shares_at_the_fermi_level_percent": {"Ir 5d": 66, "Si 3p": 16, "Ba 5d": 6, "the rest": 12}, "states_at_the_fermi_level_per_eV_per_atom_of_its_element": {"Ba 5d": 0.28, "Ir 5d": 0.49, "Si 3p": 0.21}}, "ground_state": {"method": "r²SCAN", "program": "our DFT code", "energy_above_hull_meV_per_atom": 72, "magnetic_order": "none"}, "notes_on_the_results": {"notes": ["Within 1.5 eV of the Fermi level the density of states, per eV and atom and averaged over about 0.1 eV, is highest (1.08) at the lower end of that range. Within 1.5 eV of the Fermi level it is lowest (0.11) at +0.75 eV."]}, "run_times": {"this_property": ["Our DFT code, r²SCAN single point with density of states, 2 runs (21 atoms, 144 k-points, 1,088-point k-mesh for the density of states): 1.9 to 2.6 min each on 16 vCPUs (Intel Xeon).", "Of these, the runs added for the analysis of the shells (methods run: r²SCAN) used 41 vCPU-minutes.", "Of these, the runs added for the analysis of the Fermi level (methods run: r²SCAN) used 30 vCPU-minutes.", "A calculation may also rest on runs that weren't added for it."]}}